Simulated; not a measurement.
{"formula": "C17H16ClNO", "space_group": "P2_1", "property": "effective masses", "method": {"name": "r²SCAN+rVV10 without spin–orbit coupling or phonons, as the bare bands' conductivity masses, averaged over each edge's carriers at 300 K", "program": "The DFT code and BoltzTraP2 26.3.1"}, "notes": ["A carrier's mass is the harmonic mean over directions.", "The distance to the next band is the least at one k-point, among the states within 0.1 eV of the edge.", "Values are capped at 50 mₑ. A heavier mass is only rough, and the interpolation's noise can make it far too light.", "Coordinates of k are in the reciprocal axes of the conventional cell.", "The remaining notes are on the crystal's structure and ground state.", "In a crystal of molecules, the gap in r²SCAN+rVV10 was typically 35 to 45% narrower than by G₀W₀ in our tests."], "caution": "Some of these results are doubtful; see the notes after them.", "values": {"electron_mass_mₑ": 5.1, "electron_masses_by_direction_mₑ": {"along b": 2.0, "along a": 10, "normal to the ab plane": "over 50"}, "electron_density_of_states_mass_mₑ": 5.4, "effective_density_of_conduction_states_at_300_K_per_cm3": 3.2e+20, "conduction_bottom_at": "Γ", "distance_to_the_next_conduction_band_eV": 0.09, "hole_mass_mₑ": 3.9, "hole_masses_by_direction_mₑ": {"along a": 1.4, "along b": 34, "normal to the ab plane": "over 50"}, "hole_density_of_states_mass_mₑ": 5.7, "effective_density_of_valence_states_at_300_K_per_cm3": 3.5e+20, "valence_top_at": "zone-boundary point k = (0.5, 0, −0.5)", "distance_to_the_next_valence_band_eV": 0.0}, "structure": {"cell": {"a": 5.086, "b": 8.849, "c": 15.415, "beta": 94.91}, "sites": [["C", "2a", 0.0295, 0, 0.4161], ["C", "2a", 0.04, 0.3808, 0.6397], ["C", "2a", 0.0777, 0.951, 0.8576], ["C", "2a", 0.0881, 0.5535, 0.1141], ["C", "2a", 0.0922, 0.8201, 0.7148], ["C", "2a", 0.1112, 0.4561, 0.9614], ["C", "2a", 0.1112, 0.5261, 0.5118], ["C", "2a", 0.1958, 0.9527, 0.772], ["C", "2a", 0.2039, 0.5499, 0.0308], ["C", "2a", 0.2318, 0.4544, 0.8841], ["C", "2a", 0.2558, 0.2896, 0.625], ["C", "2a", 0.3238, 0.434, 0.4961], ["C", "2a", 0.3404, 0.1603, 0.6827], ["C", "2a", 0.3979, 0.3175, 0.5532], ["C", "2a", 0.4182, 0.6448, 0.0186], ["C", "2a", 0.4467, 0.5487, 0.875], ["C", "2a", 0.4597, 0.1453, 0.0585], ["H", "2a", 0.0428, 0.6191, 0.294], ["H", "2a", 0.0585, 0.8839, 0.0326], ["H", "2a", 0.074, 0.8594, 0.3053], ["H", "2a", 0.0545, 0.6184, 0.468], ["H", "2a", 0.1179, 0.3361, 0.3042], ["H", "2a", 0.1345, 0.8528, 0.8974], ["H", "2a", 0.1174, 0.7133, 0.7497], ["H", "2a", 0.1508, 0.6476, 0.1563], ["H", "2a", 0.195, 0.072, 0.4041], ["H", "2a", 0.1607, 0.3807, 0.8312], ["H", "2a", 0.198, 0.8136, 0.6561], ["H", "2a", 0.294, 0.2191, 0.0669], ["H", "2a", 0.4104, 0.9418, 0.7843], ["H", "2a", 0.4312, 0.4546, 0.4395], ["H", "2a", 0.4353, 0.7461, 0.4574], ["H", "2a", 0.4928, 0.7188, 0.0712], ["O", "2a", 0.4273, 0.6165, 0.3101], ["N", "2a", 0.149, 0.0937, 0.7247], ["Cl", "2a", 0.3993, 0.0447, 0.2212]], "relaxed_in": "r²SCAN+rVV10", "starting_structure": "a measured one from the Crystallography Open Database"}, "ground_state": {"method": "r²SCAN+rVV10", "program": "dft", "energy_above_hull_meV_per_atom": 199, "magnetic_order": "none"}, "notes_on_the_results": {"notes": ["Electrons, whose edge lies at Γ: 2.04 mₑ along b, 10.1 along a and 180 normal to the ab plane, with a harmonic mean of 5.06. Their density-of-states mass, with all bands and valleys, is 5.43 mₑ. At the edge's own wavevector, the next band lies 0.19 eV higher. Among the states within 0.1 eV of the edge, that vertical distance falls to about 0.09 eV.", "Holes, whose edge lies at the zone-boundary point k = (0.5, 0, −0.5): 1.35 mₑ along a, 34.0 along b and 6400 normal to the ab plane, with a harmonic mean of 3.91. Their density-of-states mass, with all bands and valleys, is 5.75 mₑ. At the edge's own wavevector, the next band lies 0.05 eV lower. Among the states within 0.1 eV of the edge, that vertical distance falls to zero.", "HSE06 puts the valence top at zone-boundary point k = (0.5, 0, 0), so the holes' masses may differ from these."], "on_the_method": {"known_error": "We have no test on crystals of molecules or on bands as narrow as its electrons' and holes', whose masses depend strongly on the functional, and whose real carriers often hop as small polarons."}}, "run_times": {"this_property": ["r²SCAN+rVV10 single point with band energies, 6 runs (72 atoms, 16 k-points): from 8 s (bands at 2 k-points) to 4.4 min (bands at 320 k-points) on 16 vCPUs, summing to 13 min.", "BoltzTraP2, band interpolation and Boltzmann transport (72 atoms, 6 bands, 433 irreducible k-points): 3 s on 4 vCPUs (AMD EPYC).", "Together these used 3.5 vCPU-hours."]}}